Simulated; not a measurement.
{"formula": "La2RuC4", "space_group": "Ibam", "property": "relaxed structure and formation energy", "method": {"name": "r²SCAN", "program": "dft", "known_error": "On alloys and other crystals with few anions or none in our tests, it missed measured formation enthalpies by 0.05 eV per atom and volumes by 1.5% on average. Its competing phases and elements may have used one too. Put on one zero, their energies agreed within 0.13 meV per atom in nine of ten, but about one magnetic run in fifty ended in another state."}, "notes": ["A learned potential took the relaxation's first steps, and DFT finished it. No distortion of lower symmetry was looked for, except any that an order of spins or orbitals brings, so the crystal may be unstable against one.", "The hull is built from a list of measured and predicted phases of these elements, in the same method. Most of those were relaxed by a learned potential and then loosely by DFT, which in a few left the potential's cell as it was.", "In our tests the cohesive energies of 22 transition metals missed by 0.4 eV per atom on average, and a compound carries its elements' errors in proportion.", "The states at the Fermi level are averaged over about 0.1 eV.", "A label such as C1 counts that element's sites, in the structure's order.", "The formation energy is relative to double hcp La, hcp Ru and graphite.", "Our list of phases has no other structure of this formula, so none was compared."], "structure": {"cell": {"a": 7.919, "b": 10.237, "c": 5.466}, "sites": [["La", "8j", 0.152, 0.3497, 0], ["Ru", "4a", 0, 0, 0.25], ["C", "8j", 0.1687, 0.0729, 0], ["C", "8j", 0.1714, 0.6203, 0]], "relaxed_in": "r²SCAN", "before_relaxation": {"source": "a calculated one from the Alexandria database", "space_group": "Ibam", "cell": {"a": 7.934, "b": 10.228, "c": 5.486}, "sites": [["La", "8j", 0.1521, 0.3501, 0], ["Ru", "4a", 0, 0, 0.25], ["C", "8j", 0.1698, 0.0736, 0], ["C", "8j", 0.1697, 0.6207, 0]]}}, "values": {"formation_energy_eV_per_atom": -0.301, "energy_above_hull_meV_per_atom": 19, "cohesive_energy_eV_per_atom": 6.67, "band_gap_eV": 0.0, "states_at_fermi_level_per_eV_per_atom": 0.15, "unenhanced_sommerfeld_coefficient_mJ_per_K2_per_mol_of_atoms": 0.35, "density_g_per_cm3": 6.4, "volume_Å3_per_atom": 15.83, "magnetic_order": "none", "dimensions_of_bonding": 3, "is_polar": false, "nearest_neighbours_Å": {"C–C": 1.36, "Ru–C": 2.05, "La–C": 2.58}, "neighbours": {"La": "7 C at 2.58 to 2.84 Å, 2 Ru at 3.44 Å and 5 La (2 at 3.64, 2 at 3.75 and 1 at 3.91 Å) [2 more C at 3.18 Å]", "Ru": "4 C at 2.05 Å, 2 Ru at 2.73 Å and 4 La at 3.44 Å", "C1": "1 C at 1.36 Å, 2 Ru at 2.05 Å and 2 La at 2.69 and 2.84 Å", "C2": "1 C at 1.36 Å and 5 La at 2.58 to 2.77 Å"}, "lowest_mixture_of_other_formulas": [{"formula": "La11Ru3C18", "space_group": "R-3", "share_of_atoms": 0.43, "formation_energy_eV_per_atom": -0.375, "structure_is_by_analogy": true}, {"formula": "La11Ru12C18", "space_group": "I-43m", "share_of_atoms": 0.35, "formation_energy_eV_per_atom": -0.315, "structure_is_by_analogy": true}, {"formula": "LaC4", "space_group": "C2/m", "share_of_atoms": 0.22, "formation_energy_eV_per_atom": -0.221, "structure_is_from": "our own calculations"}], "energy_above_that_mixture_meV_per_atom": 19}, "notes_on_the_results": {"notes": ["Through its 7 C, La shares edges with 9 La, and corners with 4 La and 4 Ru. Through its 4 C, Ru shares edges with 2 Ru, and corners with 8 La.", "The relaxed crystal is itself among the listed phases, one from Alexandria.", "No lower state came from starting with parallel or opposed spins.", "It has no gap, as the valence and conduction bands overlap, by at least 0.45 eV."]}, "run_times": {"relaxation_and_ground_state": ["The learned potential PET-MAD, first guess at the structure, which DFT may not use (14 atoms): 14 s on 4 vCPUs (AMD EPYC).", "r²SCAN single point, 3 runs (14 atoms): from 12 s (160 k-points, light settings) to 20 s (45 k-points, spin-polarised) on 4 vCPUs (AMD EPYC), summing to 49 s.", "r²SCAN single point, 9 runs: from 8 s (14 atoms, 160 k-points, spin-polarised, light settings) to 30 s (28 atoms, 96 k-points, spin-polarised, light settings) on 16 vCPUs (AMD EPYC), summing to 2.1 min.", "r²SCAN relaxation (14 atoms, 192 k-points, 7 steps): 15 s on 16 vCPUs (AMD EPYC).", "r²SCAN single point with band energies, 2 runs (14 atoms, 240 k-points): 19 s (bands at 182 k-points) and 27 s (bands at 557 k-points) on 16 vCPUs (AMD EPYC).", "r²SCAN single point with band energies (14 atoms, 240 k-points, bands at 20 k-points): 22 s on 4 vCPUs (AMD EPYC).", "Together these used 56 vCPU-minutes."]}}